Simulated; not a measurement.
{"material": "amorphous Sb₆₀As₈S₃₂", "nominal_atomic_percent": {"As": 8.0, "S": 32.0, "Sb": 60.0}, "how_its_cells_were_made": "A learned potential (a NEP) cooled 6 melts of about 100 atoms (starting temperature 1200 K) at 0.7 K/ps, under 0.3 GPa, and another, PET-MAD, annealed them. VASP, in r²SCAN+rVV10 without spin, then relaxed each glass's atoms and volume at 0 K. The melts were cooled under a load, which was chosen to bring six trial glasses near their measured densities. So fast a quench leaves more disorder than a real glass has, and the composition may really crystallise or unmix.", "cell": "Number 4 of 6. One cell's values scatter about the glass's.", "atoms_in_the_cell": {"As": 8, "S": 32, "Sb": 60}, "structure": {"method": "A learned potential's quench, last relaxed in r²SCAN+rVV10 by our DFT code.", "cubic_cell_side_angstrom": 14.321, "positions_angstrom": {"As": [[13.59, 7.94, 1.93], [12.34, 9.45, 3.41], [0.32, 13.27, 4.1], [8.17, 4.48, 9.83], [10.42, 4.42, 12.85], [2.06, 7.42, 4.27], [9.04, 3.06, 8.01], [14.23, 6.35, 3.72]], "S": [[5.03, 8.5, 2.25], [11.63, 0.4, 11.0], [8.77, 10.25, 8.17], [4.57, 13.77, 8.79], [5.37, 11.32, 5.87], [13.02, 2.24, 4.78], [7.58, 6.34, 3.62], [5.51, 2.33, 6.13], [8.76, 2.53, 4.29], [7.78, 13.89, 6.72], [4.03, 13.86, 3.87], [12.63, 9.19, 13.17], [14.19, 12.53, 12.49], [2.05, 1.52, 1.86], [8.25, 6.92, 0.43], [10.26, 11.5, 11.4], [7.19, 10.58, 0.32], [9.03, 14.32, 13.68], [8.68, 6.78, 7.63], [2.94, 7.72, 12.69], [4.99, 3.88, 9.22], [6.84, 3.06, 13.17], [12.1, 11.24, 6.11], [8.04, 13.81, 10.12], [5.41, 2.93, 2.74], [5.6, 13.92, 12.78], [0.08, 1.61, 8.5], [3.33, 2.35, 13.14], [6.08, 10.34, 10.86], [0.44, 10.32, 8.29], [11.25, 13.35, 3.09], [11.85, 8.08, 8.04]], "Sb": [[10.47, 5.69, 10.44], [3.73, 5.19, 3.91], [2.56, 2.69, 9.09], [2.1, 0.98, 4.41], [9.24, 8.11, 11.44], [12.97, 4.16, 6.37], [5.87, 10.91, 2.36], [11.4, 13.65, 13.25], [8.01, 12.49, 12.26], [2.71, 13.63, 7.21], [8.31, 4.65, 5.97], [4.77, 5.4, 7.3], [7.34, 8.57, 9.35], [3.62, 7.64, 8.79], [5.51, 9.38, 13.06], [3.2, 5.42, 1.09], [9.89, 8.61, 6.59], [13.33, 13.29, 6.41], [0.38, 13.53, 8.98], [2.14, 4.24, 6.66], [14.06, 5.5, 13.79], [5.55, 7.34, 4.49], [11.29, 0.95, 5.98], [10.86, 5.7, 5.1], [12.67, 11.66, 1.94], [3.12, 10.83, 6.76], [13.5, 8.04, 11.19], [10.37, 13.1, 9.59], [10.21, 10.81, 0.51], [3.74, 5.89, 11.12], [6.45, 12.17, 7.95], [11.5, 4.49, 2.55], [8.23, 10.47, 4.09], [1.02, 6.55, 8.04], [11.61, 6.62, 0.6], [2.5, 8.17, 1.73], [1.13, 4.84, 10.43], [1.77, 9.43, 11.37], [12.8, 3.22, 12.5], [1.6, 10.9, 4.31], [9.87, 8.72, 2.48], [0.55, 14.13, 0.34], [7.01, 6.85, 12.66], [3.55, 12.61, 12.19], [6.46, 1.26, 4.15], [3.17, 11.93, 0.59], [6.78, 1.45, 8.07], [1.75, 0.63, 12.19], [9.09, 3.12, 1.89], [13.9, 9.49, 5.91], [8.81, 2.59, 11.69], [11.8, 2.44, 8.45], [5.27, 1.84, 11.74], [0.61, 4.4, 1.99], [4.14, 0.24, 1.43], [12.53, 10.05, 9.33], [6.94, 5.08, 1.56], [0.44, 10.52, 13.77], [12.49, 1.55, 0.47], [8.99, 12.7, 2.32]]}}, "density": {"method": "The volume that VASP's r²SCAN+rVV10 gave after the learned potential's quench.", "known_error": "It was about 4% under the measured density in 32 chalcogenide glasses and films.", "g_per_cm3": 5.05}, "thermal_conductivity": {"method": "Calculated by the harmonic theory of Allen and Feldman, in r²SCAN+rVV10 without spin, by our plane-wave PAW DFT code. That relaxed the cell's atoms again at its volume, to 0.003 eV/Å, and found its force constants by perturbation theory, at 300 eV and Γ. They were interpolated to 4×4×4 wavevectors. The long-ranged forces of the Born charges are left out in this cell, where the filled and empty levels at that k-point, which may be a defect's, lie within 0.5 eV, and the levels there are smeared by 0.05 eV. A mode's diffusivity sums its couplings to the others by the heat flux, and we gave that sum's delta function a Gaussian's standard deviation of 0.42 meV, which is four spacings of the lower half of the modes. The modes have Bose–Einstein statistics, and the structure is frozen at every temperature. Anharmonicity, the long free paths of sound waves, any electrons' heat and a film's interfaces are left out.", "known_error": "It usually reads low, and it failed its check on changes. For about 35 chalcogenide glasses and films at room temperature, it gave a median of about 0.75 of the measured value, and 0.6 to 1.15 for eight in ten. Most bulk selenides read about 0.7, as did Ge₂Sb₂Te₅, the best-measured film, while one laboratory's films and two Te-rich glasses mostly read high. It followed the changes among bulk Ge–Ga–Se glasses, but among like tellurides it did worse than assuming none. Other temperatures are unchecked, and many such glasses soften or crystallise below 600 K.", "cautions": ["Some of these results are doubtful; see the notes after them."], "at_300_k_w_per_m_k": 0.16, "along_x_y_and_z_at_300_k_w_per_m_k": [0.181, 0.147, 0.151], "by_temperature_w_per_m_k": {"100 K": 0.142, "150 K": 0.152, "200 K": 0.156, "250 K": 0.158, "300 K": 0.16, "400 K": 0.161, "500 K": 0.162, "600 K": 0.162}, "notes_on_the_results": {"cautions": ["In this cell, some interpolated modes away from Γ are imaginary, and are left out."]}}, "run_times": ["r²SCAN+rVV10 relaxation, perturbation theory and Allen–Feldman sums in our DFT code (100 atoms): 780 s on 16 vCPUs (AMD EPYC)."]}